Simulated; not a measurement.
{"formula": "LaTa3O9", "space_group": "Pnma", "property": "electric field gradients and quadrupole couplings", "method": {"name": "r²SCAN", "program": "dft", "known_error": "In our tests on 74 crystals, 83 quadrupole couplings of various elements lay typically 10% from the measured ones, and within 25% four times in five, though small ones can be far off."}, "notes": ["The gradients are for atoms at rest. Vzz is the tensor's principal value of largest size. A coupling is the size of eQVzz/h, for the isotope's tabulated quadrupole moment Q (Stone, IAEA, INDC(NDS)-0833, 2021). A site's number counts its element's sites in the structure's order.", "Spin–orbit coupling is left out, which can move the gradients at and beside Ta. In our tests it moved some heavy elements' by next to nothing, and Bi's in Bi₂Se₃ by over half.", "The remaining notes are on the crystal's structure and ground state.", "In a wide-gap oxide of Ti, V, Nb, Ta, Mo or W, the gap in r²SCAN is typically 0 to 15% below the measured edge of absorption, by our tests."], "caution": "Some of these results are doubtful; see the notes after them.", "values": {"sites": {"La": {"Vzz_1e21_V_per_m2": 21.0, "asymmetry": 0.51, "Vzz_axis": "at 76° to its shortest bond (to O)", "isotope": "139La", "quadrupole_coupling_size_MHz": 105, "highest_NQR_line_MHz": 21.8}, "Ta1": {"Vzz_1e21_V_per_m2": -25.3, "asymmetry": 0.91, "isotope": "181Ta", "quadrupole_coupling_size_MHz": 1938, "highest_NQR_line_MHz": 378}, "Ta2": {"Vzz_1e21_V_per_m2": 27.3, "asymmetry": 0.81, "isotope": "181Ta", "quadrupole_coupling_size_MHz": 2089, "highest_NQR_line_MHz": 417}, "O1": {"Vzz_1e21_V_per_m2": 2.52, "asymmetry": 0.99, "isotope": "17O", "quadrupole_coupling_size_MHz": 1.56, "highest_NQR_line_MHz": 0.413}, "O2": {"Vzz_1e21_V_per_m2": -2.62, "asymmetry": 0.97, "isotope": "17O", "quadrupole_coupling_size_MHz": 1.62, "highest_NQR_line_MHz": 0.43}, "O3": {"Vzz_1e21_V_per_m2": -2.87, "asymmetry": 0.23, "isotope": "17O", "quadrupole_coupling_size_MHz": 1.78, "highest_NQR_line_MHz": 0.528}, "O4": {"Vzz_1e21_V_per_m2": -2.85, "asymmetry": 0.87, "isotope": "17O", "quadrupole_coupling_size_MHz": 1.76, "highest_NQR_line_MHz": 0.476}, "O5": {"Vzz_1e21_V_per_m2": 2.49, "asymmetry": 0.91, "isotope": "17O", "quadrupole_coupling_size_MHz": 1.54, "highest_NQR_line_MHz": 0.413}, "O6": {"Vzz_1e21_V_per_m2": 3.22, "asymmetry": 0.29, "isotope": "17O", "quadrupole_coupling_size_MHz": 1.99, "highest_NQR_line_MHz": 0.588}}}, "structure": {"cell": {"a": 6.589, "b": 7.685, "c": 12.527}, "sites": [["La", "4c", 0.0486, 0.25, 0.523], ["Ta", "4a", 0, 0, 0], ["Ta", "8d", 0.2188, 0.0022, 0.2836], ["O", "4c", 0.1919, 0.25, 0.3186], ["O", "4c", 0.2938, 0.25, 0.7958], ["O", "4c", 0.4364, 0.25, 0.5204], ["O", "8d", 0.0271, 0.0327, 0.1565], ["O", "8d", 0.0899, 0.017, 0.6657], ["O", "8d", 0.2166, 0.5278, 0.4568]], "relaxed_in": "r²SCAN", "starting_structure": "a measured one from the Crystallography Open Database"}, "ground_state": {"method": "r²SCAN", "program": "dft", "energy_above_hull_meV_per_atom": 0, "magnetic_order": "none"}, "notes_on_the_results": {"notes": ["Where the asymmetry is near 1, Vzz's sign and axis say little."]}, "run_times": {"this_property": ["r²SCAN single point with electric field gradients (52 atoms, 72 k-points): 13 s on 16 vCPUs (AMD EPYC)."]}}